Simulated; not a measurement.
{"formula": "Sr4O3F2", "space_group": "C2/m", "property": "spin–orbit splittings at the band edges", "method": {"name": "r²SCAN with spin–orbit coupling", "program": "dft", "known_error": "In our tests on 11 semiconductors with no atom heavier than tellurium, r²SCAN's split-off energies were typically 5% under the measured ones (in Carrier and Wei, arXiv:cond-mat/0403409), while its gaps are usually too narrow, and its spin splittings have had only one test against measurement (Sakano et al., arXiv:1205.3005)."}, "notes": ["The bands, and so the gap, were made self-consistent with spin–orbit coupling, with no atom moved.", "The crystal has an inversion, which with time reversal keeps every level twofold, so no band's spins are split.", "Coordinates of k are in the reciprocal axes of the conventional cell.", "The remaining notes are on the crystal's structure and ground state.", "The gap in r²SCAN is typically 20 to 30% too narrow, by our tests."], "structure": {"cell": {"a": 12.256, "b": 3.626, "c": 9.265, "beta": 124.14}, "sites": [["Sr", "4i", 0.2321, 0, 0.2953], ["Sr", "4i", 0.4093, 0, 0.1099], ["O", "2a", 0, 0, 0], ["O", "4i", 0.2007, 0, 0.8166], ["F", "4i", 0.3634, 0, 0.62]], "relaxed_in": "r²SCAN", "starting_structure": "a calculated one from the Alexandria database"}, "values": {"r²SCAN_gap_without_the_coupling_eV": 3.83, "r²SCAN_gap_with_the_coupling_eV": 3.82, "valence_top_at": "zone-boundary point k = (0, 0, 0.5)", "conduction_bottom_at": "Γ", "valence_spin_splitting_meV": 0, "valence_spin_splitting_coefficient_α_eV_Å": 0, "conduction_spin_splitting_meV": 0, "conduction_spin_splitting_coefficient_α_eV_Å": 0}, "ground_state": {"method": "r²SCAN", "program": "dft", "energy_above_hull_meV_per_atom": 81, "magnetic_order": "none"}, "notes_on_the_results": {"notes": ["Without the coupling, neither edge is a threefold level that lies clear of the other bands, so no split-off energy is given."]}, "run_times": {"this_property": ["r²SCAN+SOC single point with band energies (9 atoms, 81 k-points, with a search for the band edges over many further k-points): 9 s on 16 vCPUs (AMD EPYC)."]}}